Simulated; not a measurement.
{"formula": "Ag3NbS4", "space_group": "P-43m", "property": "point defect", "of": {"defect": "interstitial S"}, "method": {"name": "HSE06 supercell at one k-point, with the atoms held where r²SCAN+rVV10 left them after a search in PBEsol, and corrected for its size", "program": "VASP 6.6.1, with our DFT code for the band gap and the permittivities, and pydefect 0.10.1 for the correction"}, "notes": ["Charges from +2 to −2 were calculated, in a supercell of 48 atoms whose images lie 10.4 Å apart. There, at one mean-value k-point, away from Γ, VASP relaxed 17 defect structures with PBEsol, and then, with r²SCAN+rVV10, the best at each charge that the defect held. A relaxation stops, often at its first step in the second functional, once it is predicted to gain under 4 meV more in the first or 8 meV in the second, and that gain is counted. One that runs out of steps may have up to 50 meV left. The size correction (after Kumagai and Oba) uses a static permittivity of 5.2.", "VASP then ran HSE06 on six of the defect's structures and on the perfect cell, with the atoms held. Those are the states that were stable in r²SCAN or might become so, and the hybrid hasn't tested any other charge. The valence-band top is the perfect cell's highest level, moved by r²SCAN's step from its k-point to the true top, and the gap of 2.6 eV is HSE06's by our DFT code.", "Each charge's spin was chosen at a k-point that splits degenerate levels, and in PBEsol unless another came close there, so a higher one may be the true one. Only its likeliest places were calculated, so a lower one may have been missed. Only the nearest neighbours are listed, so longer bonds may be left out.", "The remaining notes are on the crystal's structure and ground state.", "r²SCAN+rVV10 puts Cu's and Ag's filled d levels too high, so such a compound's gap is typically 0.6 to 1.1 eV too narrow, and can close."], "caution": "Some of these results are doubtful; see the notes after them.", "values": {"host_band_gap_eV": 2.56, "stable_charges": [1, 0, -1], "transition_levels": [{"charges": "+1/0", "above_valence_band_eV": 0.18, "below_conduction_band_eV": 2.38}, {"charges": "0/-1", "above_valence_band_eV": 2.08, "below_conduction_band_eV": 0.47}]}, "structure": {"cell": {"a": 5.988}, "sites": [["Ag", "3c", 0, 0.5, 0.5], ["Nb", "1b", 0.5, 0.5, 0.5], ["S", "4e", 0.2741, 0.2741, 0.2741]], "relaxed_in": "r²SCAN+rVV10", "starting_structure": "a calculated one, made by putting other elements into a structure from the Materials Project or the Crystallography Open Database and relaxing it with the learned potential PET-OMat"}, "ground_state": {"method": "r²SCAN+rVV10", "program": "our DFT code", "energy_above_hull_meV_per_atom": 41, "magnetic_order": "none"}, "notes_on_the_results": {"notes": ["As the Fermi level rises through the gap, the defect's charge goes from +1 to 0, then −1. (+1/0) lies 0.18 eV above the valence-band top and 2.38 eV below the conduction-band bottom. (0/−1) lies 2.08 eV above the valence-band top and 0.47 eV below the conduction-band bottom.", "Counting from the valence-band top, the study from r²SCAN+rVV10's energies, in the same gap, has (+1/0) at 0.32 eV; (0/−1) at 2.11 eV. Not all of that study's levels are settled.", "At a charge of −1, with one unpaired electron and 83% of the atoms' spin on one Nb, it has 1 S at 2.05 Å and 1 Ag at 2.47 Å, and one S atom has moved 0.9 Å away from it. At a charge of 0, it has 1 S at 2.04 Å and 1 Ag at 2.45 Å, and one S atom has moved 0.9 Å away from it. At a charge of +1, with one unpaired electron and 40% of the atoms' spin on one S, it has 1 S at 2.02 Å and 1 Ag at 2.43 Å, and one S atom has moved 0.9 Å away from it.", "At a charge of +1, HSE06 leaves a force of 0.8 eV/Å, net of any in the perfect cell, on an atom, so that state might gain up to some tenths of an eV by relaxing.", "HSE06 often makes so wide a gap too narrow, by a few tenths of an eV or, in the widest, by over 2 eV, so levels may lie further from one edge or both than is given, and one just inside the true gap may be missed."], "on_the_method": {"known_error": "This sort of defect wasn't checked systematically, but donors' levels deeper than 0.1 eV were 0.3 eV from measured ones on average, and anion vacancies' 0.5 eV."}}, "run_times": {"this_property": ["Our DFT code, r²SCAN single point, 2 runs (8 atoms): 8 s (54 k-points) and 12 s (256 k-points) on 4 vCPUs (AMD EPYC).", "Our DFT code, r²SCAN single point with band energies, 2 runs (8 atoms, 54 k-points): 11 s (bands at 19 k-points) and 13 s (bands at 13 k-points) on 4 vCPUs (AMD EPYC).", "Our DFT code, HSE06 single point with band energies (8 atoms, 54 k-points, bands at 2 k-points): 43 s on 16 vCPUs (AMD EPYC).", "Our DFT code, r²SCAN single point with band energies (8 atoms, 5×5×5 k-mesh, bands at 4 k-points): 6 s on 4 vCPUs (Intel Xeon).", "Our DFT code, r²SCAN DFPT Γ-point phonons, permittivity and Born charges with their ground state (8 atoms, 5×5×5 k-mesh, further k-points of its own for the field's response): 26 s on 16 vCPUs (AMD EPYC).", "pydefect, finite-size charge corrections, 27 runs: 2 to 6 s each on 4 vCPUs (AMD EPYC), summing to 73 s.", "Its runs, timed or not, include those on the perfect crystal, and the semilocal search for the defect's structures."]}}